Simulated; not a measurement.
{"material": "amorphous La₀.₉Lu₀.₁O₁.₅ on GaN", "family": "amorphous insulators on GaN and silicon carbide", "design": {"channel": "GaN", "host": "La", "guest": "Lu", "share": 0.1, "nitrogen": 0}, "what": "one periodic stack of amorphous La₀.₉Lu₀.₁O₁.₅ and GaN(0001), with two interfaces", "formula": "Ga120La36Lu4H18N120O69", "method": "Quenched from the melt with the learned potential PET-MAD, and partly relaxed in r²SCAN with the channel's inner planes held. The barriers use this stack's line-up, HSE06 edges for the channel, and dielectric-dependent PBE0 edges for the vibrating glass. The channel is two mirrored halves, whose backs are capped with hydrogen and face each other across a gap.", "check_against_measurements": {"summary": "Barriers for holes were compared with 18 photoemission values from three groups, mostly of simple oxides on GaN. A change of insulator within one group's values was 0.63 eV off, against 1.03 eV for predicting no change, but among the metal oxides alone it was hardly better than predicting no change. Barriers for electrons failed the same check (1.6 eV off, no better than no change), and oxynitrides, the interface's own dipole and the other properties are unchecked.", "properties": {"barrier for holes": {"bar": "missed, with an error in a change of 0.63 eV, where 0.5 was allowed and predicting no change gives 1.03", "least_change_taken_as_resolved": "0.65 eV"}}, "failed": {"barrier for electrons": "an error in a change of 1.63 eV, against a bar of 0.50 and 1.60 for predicting no change"}}, "known_limit": "Against 12 measured cases on GaN and SiC, ten of this method's conduction edges were within about 0.8 eV, as often high as low. MgO's was about 3 eV too low, and that of an oxide of Al and Ti 1.5 eV too high. So a change in the barrier for electrons between insulators was no better than predicting none.", "caveats": ["By our own rule, a cell is partly crystallised if its cations' strongest Bragg peak is over half a perfect crystal's. Glassy ones have 0.15 to 0.4 of it, and some lie between.", "The hybrid's gaps of these glasses can miss those of real films by about 2 eV either way. Silica's is 9.9 eV against a measured 8.9 (Afanas'ev and Stesmans, 2000), and MgO's barriers on GaN are 2.3 eV for holes and 0.1 for electrons, against a measured 1.2 and 2.8 (Supardan and colleagues, 2019)."], "against_photoemission": "This very pair wasn't compared. In the check's La₂O₃ on GaN, the barrier for holes is 0.97 eV below one group's measured value. This design may miss by another amount.", "quench_ps": 14.1, "partly_crystallised": false, "strongest_bragg_peak_of_the_cations": 0.331, "barriers_ev": {"electrons": 1.772, "holes": 0.073}, "r2scan_gap_at_one_k_point_ev": 1.978, "largest_force_left_ev_angstrom": 0.105, "structure_from_learned_potential": {"lattice_angstrom": [[9.567, 5.524, 0.0], [-9.567, 5.524, 0.0], [0.0, 0.0, 49.368]], "sites_fractional": [["Ga", 0.9993, 0.4978, 0.5702], ["Ga", 0.1704, 0.8275, 0.5697], ["Ga", 0.9978, 0.9889, 0.5705], ["Ga", 0.1658, 0.3313, 0.5699], ["Ga", 0.3455, 0.6651, 0.568], ["Ga", 0.3291, 0.1598, 0.5707], ["Ga", 0.4973, 0.4962, 0.5589], ["Ga", 0.6707, 0.8363, 0.567], ["Ga", 0.5014, 0.9944, 0.5677], ["Ga", 0.6686, 0.3297, 0.5609], ["Ga", 0.8241, 0.6584, 0.5695], ["Ga", 0.8375, 0.1663, 0.5692], ["N", 0.1715, 0.6607, 0.5566], ["N", 0.334, 0.9977, 0.556], ["N", 0.1649, 0.1621, 0.5569], ["N", 0.3296, 0.4926, 0.5536], ["N", 0.5036, 0.8318, 0.5539], ["N", 0.4984, 0.3273, 0.5558], ["N", 0.6645, 0.6645, 0.5542], ["N", 0.8394, 0.0012, 0.5553], ["N", 0.6681, 0.1634, 0.5548], ["N", 0.8342, 0.4983, 0.5552], ["N", 0.9975, 0.822, 0.5566], ["N", 0.0011, 0.334, 0.5561], ["Ga", 0.1672, 0.6661, 0.5165], ["Ga", 0.3328, 0.9992, 0.5162], ["Ga", 0.1657, 0.1658, 0.5168], ["Ga", 0.3296, 0.499, 0.5142], ["Ga", 0.5002, 0.8328, 0.515], ["Ga", 0.4979, 0.3299, 0.514], ["Ga", 0.6691, 0.6693, 0.5144], ["Ga", 0.8354, 0.0011, 0.5159], ["Ga", 0.6672, 0.1638, 0.5148], ["Ga", 0.8363, 0.5023, 0.515], ["Ga", 0.0006, 0.8328, 0.5166], ["Ga", 0.0003, 0.3337, 0.5164], ["N", 0.0, 0.5, 0.5028], ["N", 0.1667, 0.8333, 0.5028], ["N", 0.0, 0.0, 0.5028], ["N", 0.1667, 0.3333, 0.5028], ["N", 0.3333, 0.6667, 0.5028], ["N", 0.3333, 0.1667, 0.5028], ["N", 0.5, 0.5, 0.5028], ["N", 0.6667, 0.8333, 0.5028], ["N", 0.5, 0.0, 0.5028], ["N", 0.6667, 0.3333, 0.5028], ["N", 0.8333, 0.6667, 0.5028], ["N", 0.8333, 0.1667, 0.5028], ["Ga", 0.0, 0.5, 0.4631], ["Ga", 0.1667, 0.8333, 0.4631], ["Ga", 0.0, 0.0, 0.4631], ["Ga", 0.1667, 0.3333, 0.4631], ["Ga", 0.3333, 0.6667, 0.4631], ["Ga", 0.3333, 0.1667, 0.4631], ["Ga", 0.5, 0.5, 0.4631], ["Ga", 0.6667, 0.8333, 0.4631], ["Ga", 0.5, 0.0, 0.4631], ["Ga", 0.6667, 0.3333, 0.4631], ["Ga", 0.8333, 0.6667, 0.4631], ["Ga", 0.8333, 0.1667, 0.4631], ["N", 0.1667, 0.6667, 0.4502], ["N", 0.3333, 1.0, 0.4502], ["N", 0.1667, 0.1667, 0.4502], ["N", 0.3333, 0.5, 0.4502], ["N", 0.5, 0.8333, 0.4502], ["N", 0.5, 0.3333, 0.4502], ["N", 0.6667, 0.6667, 0.4502], ["N", 0.8333, 1.0, 0.4502], ["N", 0.6667, 0.1667, 0.4502], ["N", 0.8333, 0.5, 0.4502], ["N", 0.0, 0.8333, 0.4502], ["N", 1.0, 0.3333, 0.4502], ["Ga", 0.1667, 0.6667, 0.4105], ["Ga", 0.3333, 1.0, 0.4105], ["Ga", 0.1667, 0.1667, 0.4105], ["Ga", 0.3333, 0.5, 0.4105], ["Ga", 0.5, 0.8333, 0.4105], ["Ga", 0.5, 0.3333, 0.4105], ["Ga", 0.6667, 0.6667, 0.4105], ["Ga", 0.8333, 1.0, 0.4105], ["Ga", 0.6667, 0.1667, 0.4105], ["Ga", 0.8333, 0.5, 0.4105], ["Ga", 0.0, 0.8333, 0.4105], ["Ga", 1.0, 0.3333, 0.4105], ["N", 0.0, 0.5, 0.3975], ["N", 0.1667, 0.8333, 0.3975], ["N", 0.0, 0.0, 0.3975], ["N", 0.1667, 0.3333, 0.3975], ["N", 0.3333, 0.6667, 0.3975], ["N", 0.3333, 0.1667, 0.3975], ["N", 0.5, 0.5, 0.3975], ["N", 0.6667, 0.8333, 0.3975], ["N", 0.5, 0.0, 0.3975], ["N", 0.6667, 0.3333, 0.3975], ["N", 0.8333, 0.6667, 0.3975], ["N", 0.8333, 0.1667, 0.3975], ["Ga", 0.0, 0.5, 0.3579], ["Ga", 0.1667, 0.8333, 0.3579], ["Ga", 0.0, 0.0, 0.3579], ["Ga", 0.1667, 0.3333, 0.3579], ["Ga", 0.3333, 0.6667, 0.3579], ["Ga", 0.3333, 0.1667, 0.3579], ["Ga", 0.5, 0.5, 0.3579], ["Ga", 0.6667, 0.8333, 0.3579], ["Ga", 0.5, 0.0, 0.3579], ["Ga", 0.6667, 0.3333, 0.3579], ["Ga", 0.8333, 0.6667, 0.3579], ["Ga", 0.8333, 0.1667, 0.3579], ["N", 0.1667, 0.6667, 0.3449], ["N", 0.3333, 1.0, 0.3449], ["N", 0.1667, 0.1667, 0.3449], ["N", 0.3333, 0.5, 0.3449], ["N", 0.5, 0.8333, 0.3449], ["N", 0.5, 0.3333, 0.3449], ["N", 0.6667, 0.6667, 0.3449], ["N", 0.8333, 1.0, 0.3449], ["N", 0.6667, 0.1667, 0.3449], ["N", 0.8333, 0.5, 0.3449], ["N", 0.0, 0.8333, 0.3449], ["N", 1.0, 0.3333, 0.3449], ["H", 0.3333, 1.0, 0.3243], ["H", 0.1667, 0.1667, 0.3243], ["H", 0.3333, 0.5, 0.3243], ["H", 0.5, 0.8333, 0.3243], ["H", 0.6667, 0.6667, 0.3243], ["H", 0.6667, 0.1667, 0.3243], ["H", 0.8333, 0.5, 0.3243], ["H", 0.0, 0.8333, 0.3243], ["H", 1.0, 0.3333, 0.3243], ["Ga", 0.0076, 0.5043, 0.9991], ["Ga", 0.1685, 0.8383, 0.997], ["Ga", 0.9994, 0.9978, 0.0012], ["Ga", 0.1664, 0.3321, 0.0087], ["Ga", 0.3382, 0.6717, 0.9987], ["Ga", 0.3324, 0.1774, 0.0001], ["Ga", 0.5033, 0.4978, 0.0103], ["Ga", 0.6699, 0.8342, 0.9992], ["Ga", 0.5051, 0.0004, 0.9976], ["Ga", 0.666, 0.329, 0.0015], ["Ga", 0.8305, 0.6575, 0.9996], ["Ga", 0.8364, 0.1683, 0.9974], ["N", 0.1724, 0.672, 0.0121], ["N", 0.3366, 0.0072, 0.0106], ["N", 0.1651, 0.1655, 0.0151], ["N", 0.3352, 0.5014, 0.0133], ["N", 0.5029, 0.834, 0.0125], ["N", 0.5019, 0.3316, 0.0156], ["N", 0.669, 0.6674, 0.0139], ["N", 0.8338, 0.0015, 0.0126], ["N", 0.67, 0.1642, 0.0128], ["N", 0.8367, 0.4957, 0.013], ["N", 0.9979, 0.8277, 0.0124], ["N", 0.0008, 0.335, 0.013], ["Ga", 0.1672, 0.668, 0.0519], ["Ga", 0.334, 0.9999, 0.0513], ["Ga", 0.1665, 0.1641, 0.0544], ["Ga", 0.333, 0.5025, 0.0547], ["Ga", 0.5008, 0.8344, 0.052], ["Ga", 0.5003, 0.3301, 0.0547], ["Ga", 0.6707, 0.6706, 0.0539], ["Ga", 0.8334, 0.0009, 0.0522], ["Ga", 0.6669, 0.165, 0.0522], ["Ga", 0.834, 0.4997, 0.0525], ["Ga", 0.0006, 0.8321, 0.0521], ["Ga", 0.9965, 0.3331, 0.0533], ["N", 0.0, 0.5, 0.0656], ["N", 0.1667, 0.8333, 0.0656], ["N", 0.0, 0.0, 0.0656], ["N", 0.1667, 0.3333, 0.0656], ["N", 0.3333, 0.6667, 0.0656], ["N", 0.3333, 0.1667, 0.0656], ["N", 0.5, 0.5, 0.0656], ["N", 0.6667, 0.8333, 0.0656], ["N", 0.5, 0.0, 0.0656], ["N", 0.6667, 0.3333, 0.0656], ["N", 0.8333, 0.6667, 0.0656], ["N", 0.8333, 0.1667, 0.0656], ["Ga", 0.0, 0.5, 0.1052], ["Ga", 0.1667, 0.8333, 0.1052], ["Ga", 0.0, 0.0, 0.1052], ["Ga", 0.1667, 0.3333, 0.1052], ["Ga", 0.3333, 0.6667, 0.1052], ["Ga", 0.3333, 0.1667, 0.1052], ["Ga", 0.5, 0.5, 0.1052], ["Ga", 0.6667, 0.8333, 0.1052], ["Ga", 0.5, 0.0, 0.1052], ["Ga", 0.6667, 0.3333, 0.1052], ["Ga", 0.8333, 0.6667, 0.1052], ["Ga", 0.8333, 0.1667, 0.1052], ["N", 0.1667, 0.6667, 0.1182], ["N", 0.3333, 1.0, 0.1182], ["N", 0.1667, 0.1667, 0.1182], ["N", 0.3333, 0.5, 0.1182], ["N", 0.5, 0.8333, 0.1182], ["N", 0.5, 0.3333, 0.1182], ["N", 0.6667, 0.6667, 0.1182], ["N", 0.8333, 1.0, 0.1182], ["N", 0.6667, 0.1667, 0.1182], ["N", 0.8333, 0.5, 0.1182], ["N", 0.0, 0.8333, 0.1182], ["N", 1.0, 0.3333, 0.1182], ["Ga", 0.1667, 0.6667, 0.1578], ["Ga", 0.3333, 1.0, 0.1578], ["Ga", 0.1667, 0.1667, 0.1578], ["Ga", 0.3333, 0.5, 0.1578], ["Ga", 0.5, 0.8333, 0.1578], ["Ga", 0.5, 0.3333, 0.1578], ["Ga", 0.6667, 0.6667, 0.1578], ["Ga", 0.8333, 1.0, 0.1578], ["Ga", 0.6667, 0.1667, 0.1578], ["Ga", 0.8333, 0.5, 0.1578], ["Ga", 0.0, 0.8333, 0.1578], ["Ga", 1.0, 0.3333, 0.1578], ["N", 0.0, 0.5, 0.1708], ["N", 0.1667, 0.8333, 0.1708], ["N", 0.0, 0.0, 0.1708], ["N", 0.1667, 0.3333, 0.1708], ["N", 0.3333, 0.6667, 0.1708], ["N", 0.3333, 0.1667, 0.1708], ["N", 0.5, 0.5, 0.1708], ["N", 0.6667, 0.8333, 0.1708], ["N", 0.5, 0.0, 0.1708], ["N", 0.6667, 0.3333, 0.1708], ["N", 0.8333, 0.6667, 0.1708], ["N", 0.8333, 0.1667, 0.1708], ["Ga", 0.0, 0.5, 0.2104], ["Ga", 0.1667, 0.8333, 0.2104], ["Ga", 0.0, 0.0, 0.2104], ["Ga", 0.1667, 0.3333, 0.2104], ["Ga", 0.3333, 0.6667, 0.2104], ["Ga", 0.3333, 0.1667, 0.2104], ["Ga", 0.5, 0.5, 0.2104], ["Ga", 0.6667, 0.8333, 0.2104], ["Ga", 0.5, 0.0, 0.2104], ["Ga", 0.6667, 0.3333, 0.2104], ["Ga", 0.8333, 0.6667, 0.2104], ["Ga", 0.8333, 0.1667, 0.2104], ["N", 0.1667, 0.6667, 0.2234], ["N", 0.3333, 1.0, 0.2234], ["N", 0.1667, 0.1667, 0.2234], ["N", 0.3333, 0.5, 0.2234], ["N", 0.5, 0.8333, 0.2234], ["N", 0.5, 0.3333, 0.2234], ["N", 0.6667, 0.6667, 0.2234], ["N", 0.8333, 1.0, 0.2234], ["N", 0.6667, 0.1667, 0.2234], ["N", 0.8333, 0.5, 0.2234], ["N", 0.0, 0.8333, 0.2234], ["N", 1.0, 0.3333, 0.2234], ["H", 0.3333, 1.0, 0.2441], ["H", 0.1667, 0.1667, 0.2441], ["H", 0.3333, 0.5, 0.2441], ["H", 0.5, 0.8333, 0.2441], ["H", 0.6667, 0.6667, 0.2441], ["H", 0.6667, 0.1667, 0.2441], ["H", 0.8333, 0.5, 0.2441], ["H", 0.0, 0.8333, 0.2441], ["H", 1.0, 0.3333, 0.2441], ["La", 0.0206, 0.2395, 0.6966], ["Lu", 0.6849, 0.9857, 0.6279], ["O", 0.0484, 0.7138, 0.8188], ["La", 0.2018, 0.4619, 0.7601], ["O", 0.0951, 0.7598, 0.7226], ["La", 0.6668, 0.9801, 0.6922], ["O", 0.9292, 0.0132, 0.9151], ["O", 0.17, 0.8383, 0.9599], ["O", 0.4591, 0.4483, 0.7238], ["La", 0.3702, 0.0046, 0.6335], ["O", 0.4931, 0.1966, 0.7215], ["O", 0.1334, 0.2175, 0.8668], ["Lu", 0.1891, 0.679, 0.9397], ["O", 0.0318, 0.4828, 0.8668], ["O", 0.4854, 0.4953, 0.6647], ["O", 0.8289, 0.1722, 0.6059], ["O", 0.9343, 0.9907, 0.8156], ["O", 0.9768, 0.6565, 0.9155], ["O", 0.663, 0.0971, 0.7713], ["O", 0.6563, 0.6537, 0.8251], ["O", 0.6763, 0.8127, 0.9625], ["La", 0.1943, 0.5686, 0.629], ["O", 0.1862, 0.8135, 0.6068], ["O", 0.618, 0.2987, 0.9061], ["La", 0.4191, 0.6105, 0.6955], ["O", 0.3348, 0.2463, 0.9658], ["Lu", 0.4527, 0.6608, 0.8068], ["O", 0.7617, 0.5074, 0.7226], ["O", 0.8282, 0.509, 0.6618], ["O", 0.3348, 0.1634, 0.6079], ["La", 0.4818, 0.881, 0.7535], ["La", 0.7267, 0.255, 0.8671], ["La", 0.5933, 0.3921, 0.6915], ["O", 0.1148, 0.2256, 0.7705], ["La", 0.3376, 0.187, 0.872], ["O", 0.254, 0.1102, 0.9141], ["La", 0.3574, 0.9821, 0.8181], ["O", 0.3941, 0.6467, 0.6031], ["O", 0.8522, 0.2988, 0.7042], ["La", 0.0936, 0.7298, 0.7683], ["O", 0.5209, 0.9866, 0.6039], ["La", 0.2692, 0.9692, 0.7049], ["O", 0.3472, 0.6553, 0.9618], ["La", 0.1444, 0.2332, 0.8171], ["O", 0.8686, 0.2179, 0.8315], ["O", 0.5262, 0.1826, 0.8427], ["La", 0.9721, 0.9968, 0.7538], ["O", 0.3017, 0.4341, 0.9182], ["La", 0.9755, 0.7181, 0.6312], ["O", 0.77, 0.4666, 0.8438], ["La", 0.0009, 0.5583, 0.6964], ["O", 0.6957, 0.838, 0.6034], ["La", 0.2454, 0.49, 0.8756], ["O", 0.6587, 0.6852, 0.9117], ["O", 0.8667, 0.0977, 0.6605], ["O", 0.2195, 0.48, 0.8234], ["O", 0.6199, 0.8001, 0.7797], ["La", 0.6431, 0.6164, 0.7532], ["La", 0.8182, 0.4419, 0.9378], ["La", 0.7514, 0.3136, 0.748], ["La", 0.4995, 0.5797, 0.9433], ["O", 0.0087, 0.9663, 0.6074], ["O", 0.2245, 0.0493, 0.6623], ["La", 0.4443, 0.1441, 0.9402], ["La", 0.3701, 0.2426, 0.755], ["O", 0.6146, 0.3789, 0.7733], ["Lu", 0.883, 0.7761, 0.8181], ["O", 0.9841, 0.5081, 0.6078], ["O", 0.5206, 0.0019, 0.9603], ["O", 0.1702, 0.0815, 0.7292], ["La", 0.7084, 0.9983, 0.9339], ["O", 0.3234, 0.1906, 0.8087], ["O", 0.4929, 0.8674, 0.8229], ["O", 0.3064, 0.9465, 0.7696], ["O", 0.8535, 0.1826, 0.9604], ["O", 0.4268, 0.485, 0.7818], ["O", 0.1428, 0.7067, 0.6604], ["O", 0.8963, 0.7977, 0.8634], ["La", 0.8347, 0.3087, 0.6434], ["O", 0.6326, 0.3155, 0.9652], ["La", 0.9076, 0.0261, 0.8699], ["O", 0.4314, 0.8851, 0.7079], ["La", 0.7196, 0.0096, 0.8074], ["O", 0.1785, 0.3504, 0.6068], ["O", 0.2385, 0.9576, 0.8574], ["La", 0.9255, 0.8195, 0.937], ["O", 0.7965, 0.6197, 0.9632], ["O", 0.2523, 0.6893, 0.8988], ["O", 0.4452, 0.4303, 0.8594], ["O", 0.5872, 0.7536, 0.7231], ["La", 0.5733, 0.6298, 0.626], ["La", 0.5542, 0.3929, 0.8167], ["O", 0.8963, 0.7672, 0.7736], ["La", 0.1334, 0.1548, 0.6318], ["O", 0.1804, 0.4808, 0.7145], ["La", 0.6802, 0.5905, 0.8721], ["O", 0.9902, 0.4702, 0.7705], ["O", 0.0623, 0.3993, 0.6605], ["O", 0.0232, 0.5066, 0.9619], ["O", 0.6076, 0.1043, 0.6555], ["O", 0.5791, 0.8008, 0.6578], ["O", 0.312, 0.6839, 0.776], ["La", 0.0895, 0.7287, 0.8727], ["O", 0.8633, 0.0488, 0.7221], ["La", 0.1368, 0.2037, 0.9357], ["La", 0.9841, 0.4638, 0.8214], ["O", 0.027, 0.0134, 0.9653], ["O", 0.7721, 0.6185, 0.6053], ["O", 0.7396, 0.0726, 0.8884]]}, "structure_after_r2scan": {"lattice_angstrom": [[9.567, 5.524, 0.0], [-9.567, 5.524, 0.0], [0.0, 0.0, 49.368]], "sites_fractional": [["Ga", 0.9983, 0.4992, 0.5706], ["Ga", 0.1696, 0.8297, 0.57], ["Ga", 0.9974, 0.9927, 0.5708], ["Ga", 0.1648, 0.3321, 0.569], ["Ga", 0.3449, 0.6663, 0.5681], ["Ga", 0.3276, 0.1621, 0.571], ["Ga", 0.4972, 0.4997, 0.5604], ["Ga", 0.6699, 0.8394, 0.5675], ["Ga", 0.4986, 0.9958, 0.5679], ["Ga", 0.6678, 0.3317, 0.5618], ["Ga", 0.8234, 0.661, 0.5693], ["Ga", 0.8357, 0.1694, 0.57], ["N", 0.1712, 0.6625, 0.5566], ["N", 0.3324, 0.9998, 0.5558], ["N", 0.1642, 0.1633, 0.5563], ["N", 0.3296, 0.4944, 0.5533], ["N", 0.5026, 0.8337, 0.5539], ["N", 0.4981, 0.3305, 0.5558], ["N", 0.6639, 0.6678, 0.5541], ["N", 0.8386, 0.0045, 0.5555], ["N", 0.6662, 0.1649, 0.5548], ["N", 0.8335, 0.4999, 0.5552], ["N", 0.997, 0.825, 0.5566], ["N", 0.9991, 0.3354, 0.5558], ["Ga", 0.1673, 0.6663, 0.5169], ["Ga", 0.3326, 0.9995, 0.5165], ["Ga", 0.1656, 0.1657, 0.5169], ["Ga", 0.3301, 0.4992, 0.5145], ["Ga", 0.5002, 0.8332, 0.5154], ["Ga", 0.4978, 0.3305, 0.5147], ["Ga", 0.6686, 0.6693, 0.5148], ["Ga", 0.8355, 0.0017, 0.5164], ["Ga", 0.667, 0.1641, 0.5153], ["Ga", 0.8361, 0.5022, 0.5154], ["Ga", 0.0005, 0.8332, 0.5169], ["Ga", 0.9997, 0.3337, 0.5166], ["N", 0.0, 0.5, 0.5028], ["N", 0.1667, 0.8333, 0.5028], ["N", 0.0, 0.0, 0.5028], ["N", 0.1667, 0.3333, 0.5028], ["N", 0.3333, 0.6667, 0.5028], ["N", 0.3333, 0.1667, 0.5028], ["N", 0.5, 0.5, 0.5028], ["N", 0.6667, 0.8333, 0.5028], ["N", 0.5, 0.0, 0.5028], ["N", 0.6667, 0.3333, 0.5028], ["N", 0.8333, 0.6667, 0.5028], ["N", 0.8333, 0.1667, 0.5028], ["Ga", 0.0, 0.5, 0.4631], ["Ga", 0.1667, 0.8333, 0.4631], ["Ga", 0.0, 0.0, 0.4631], ["Ga", 0.1667, 0.3333, 0.4631], ["Ga", 0.3333, 0.6667, 0.4631], ["Ga", 0.3333, 0.1667, 0.4631], ["Ga", 0.5, 0.5, 0.4631], ["Ga", 0.6667, 0.8333, 0.4631], ["Ga", 0.5, 0.0, 0.4631], ["Ga", 0.6667, 0.3333, 0.4631], ["Ga", 0.8333, 0.6667, 0.4631], ["Ga", 0.8333, 0.1667, 0.4631], ["N", 0.1667, 0.6667, 0.4502], ["N", 0.3333, 1.0, 0.4502], ["N", 0.1667, 0.1667, 0.4502], ["N", 0.3333, 0.5, 0.4502], ["N", 0.5, 0.8333, 0.4502], ["N", 0.5, 0.3333, 0.4502], ["N", 0.6667, 0.6667, 0.4502], ["N", 0.8333, 1.0, 0.4502], ["N", 0.6667, 0.1667, 0.4502], ["N", 0.8333, 0.5, 0.4502], ["N", 0.0, 0.8333, 0.4502], ["N", 1.0, 0.3333, 0.4502], ["Ga", 0.1667, 0.6667, 0.4105], ["Ga", 0.3333, 1.0, 0.4105], ["Ga", 0.1667, 0.1667, 0.4105], ["Ga", 0.3333, 0.5, 0.4105], ["Ga", 0.5, 0.8333, 0.4105], ["Ga", 0.5, 0.3333, 0.4105], ["Ga", 0.6667, 0.6667, 0.4105], ["Ga", 0.8333, 1.0, 0.4105], ["Ga", 0.6667, 0.1667, 0.4105], ["Ga", 0.8333, 0.5, 0.4105], ["Ga", 0.0, 0.8333, 0.4105], ["Ga", 1.0, 0.3333, 0.4105], ["N", 0.0, 0.5, 0.3975], ["N", 0.1667, 0.8333, 0.3975], ["N", 0.0, 0.0, 0.3975], ["N", 0.1667, 0.3333, 0.3975], ["N", 0.3333, 0.6667, 0.3975], ["N", 0.3333, 0.1667, 0.3975], ["N", 0.5, 0.5, 0.3975], ["N", 0.6667, 0.8333, 0.3975], ["N", 0.5, 0.0, 0.3975], ["N", 0.6667, 0.3333, 0.3975], ["N", 0.8333, 0.6667, 0.3975], ["N", 0.8333, 0.1667, 0.3975], ["Ga", 0.0, 0.5, 0.3579], ["Ga", 0.1667, 0.8333, 0.3579], ["Ga", 0.0, 0.0, 0.3579], ["Ga", 0.1667, 0.3333, 0.3579], ["Ga", 0.3333, 0.6667, 0.3579], ["Ga", 0.3333, 0.1667, 0.3579], ["Ga", 0.5, 0.5, 0.3579], ["Ga", 0.6667, 0.8333, 0.3579], ["Ga", 0.5, 0.0, 0.3579], ["Ga", 0.6667, 0.3333, 0.3579], ["Ga", 0.8333, 0.6667, 0.3579], ["Ga", 0.8333, 0.1667, 0.3579], ["N", 0.1667, 0.6667, 0.3449], ["N", 0.3333, 1.0, 0.3449], ["N", 0.1667, 0.1667, 0.3449], ["N", 0.3333, 0.5, 0.3449], ["N", 0.5, 0.8333, 0.3449], ["N", 0.5, 0.3333, 0.3449], ["N", 0.6667, 0.6667, 0.3449], ["N", 0.8333, 1.0, 0.3449], ["N", 0.6667, 0.1667, 0.3449], ["N", 0.8333, 0.5, 0.3449], ["N", 0.0, 0.8333, 0.3449], ["N", 1.0, 0.3333, 0.3449], ["H", 0.3333, 1.0, 0.3243], ["H", 0.1667, 0.1667, 0.3243], ["H", 0.3333, 0.5, 0.3243], ["H", 0.5, 0.8333, 0.3243], ["H", 0.6667, 0.6667, 0.3243], ["H", 0.6667, 0.1667, 0.3243], ["H", 0.8333, 0.5, 0.3243], ["H", 0.0, 0.8333, 0.3243], ["H", 1.0, 0.3333, 0.3243], ["Ga", 0.003, 0.5049, 0.9983], ["Ga", 0.1695, 0.8424, 0.9971], ["Ga", 0.996, 0.9966, 0.0004], ["Ga", 0.1684, 0.3336, 0.0067], ["Ga", 0.3333, 0.6741, 0.9982], ["Ga", 0.3299, 0.1828, 0.0006], ["Ga", 0.5032, 0.4991, 0.009], ["Ga", 0.6663, 0.8352, 0.9985], ["Ga", 0.5025, 0.0037, 0.9978], ["Ga", 0.6646, 0.3297, 0.0009], ["Ga", 0.8287, 0.6593, 0.9997], ["Ga", 0.837, 0.1693, 0.9974], ["N", 0.1682, 0.6726, 0.0121], ["N", 0.3362, 0.0124, 0.0111], ["N", 0.1603, 0.1646, 0.0152], ["N", 0.3355, 0.5043, 0.013], ["N", 0.4994, 0.8356, 0.0123], ["N", 0.5017, 0.3336, 0.0157], ["N", 0.6673, 0.6697, 0.0139], ["N", 0.8315, 0.001, 0.0127], ["N", 0.6704, 0.166, 0.0127], ["N", 0.8337, 0.4964, 0.0131], ["N", 0.9973, 0.8288, 0.0123], ["N", 0.0027, 0.3379, 0.0125], ["Ga", 0.1664, 0.668, 0.0515], ["Ga", 0.334, 0.0009, 0.0512], ["Ga", 0.1656, 0.1644, 0.054], ["Ga", 0.333, 0.5025, 0.0539], ["Ga", 0.5004, 0.8344, 0.0516], ["Ga", 0.5005, 0.3309, 0.0544], ["Ga", 0.6701, 0.6705, 0.0534], ["Ga", 0.8329, 0.0006, 0.0518], ["Ga", 0.667, 0.1654, 0.0519], ["Ga", 0.8337, 0.4996, 0.0522], ["Ga", 0.0005, 0.8324, 0.0518], ["Ga", 0.9973, 0.3336, 0.0526], ["N", 0.0, 0.5, 0.0656], ["N", 0.1667, 0.8333, 0.0656], ["N", 0.0, 0.0, 0.0656], ["N", 0.1667, 0.3333, 0.0656], ["N", 0.3333, 0.6667, 0.0656], ["N", 0.3333, 0.1667, 0.0656], ["N", 0.5, 0.5, 0.0656], ["N", 0.6667, 0.8333, 0.0656], ["N", 0.5, 0.0, 0.0656], ["N", 0.6667, 0.3333, 0.0656], ["N", 0.8333, 0.6667, 0.0656], ["N", 0.8333, 0.1667, 0.0656], ["Ga", 0.0, 0.5, 0.1052], ["Ga", 0.1667, 0.8333, 0.1052], ["Ga", 0.0, 0.0, 0.1052], ["Ga", 0.1667, 0.3333, 0.1052], ["Ga", 0.3333, 0.6667, 0.1052], ["Ga", 0.3333, 0.1667, 0.1052], ["Ga", 0.5, 0.5, 0.1052], ["Ga", 0.6667, 0.8333, 0.1052], ["Ga", 0.5, 0.0, 0.1052], ["Ga", 0.6667, 0.3333, 0.1052], ["Ga", 0.8333, 0.6667, 0.1052], ["Ga", 0.8333, 0.1667, 0.1052], ["N", 0.1667, 0.6667, 0.1182], ["N", 0.3333, 1.0, 0.1182], ["N", 0.1667, 0.1667, 0.1182], ["N", 0.3333, 0.5, 0.1182], ["N", 0.5, 0.8333, 0.1182], ["N", 0.5, 0.3333, 0.1182], ["N", 0.6667, 0.6667, 0.1182], ["N", 0.8333, 1.0, 0.1182], ["N", 0.6667, 0.1667, 0.1182], ["N", 0.8333, 0.5, 0.1182], ["N", 0.0, 0.8333, 0.1182], ["N", 1.0, 0.3333, 0.1182], ["Ga", 0.1667, 0.6667, 0.1578], ["Ga", 0.3333, 1.0, 0.1578], ["Ga", 0.1667, 0.1667, 0.1578], ["Ga", 0.3333, 0.5, 0.1578], ["Ga", 0.5, 0.8333, 0.1578], ["Ga", 0.5, 0.3333, 0.1578], ["Ga", 0.6667, 0.6667, 0.1578], ["Ga", 0.8333, 1.0, 0.1578], ["Ga", 0.6667, 0.1667, 0.1578], ["Ga", 0.8333, 0.5, 0.1578], ["Ga", 0.0, 0.8333, 0.1578], ["Ga", 1.0, 0.3333, 0.1578], ["N", 0.0, 0.5, 0.1708], ["N", 0.1667, 0.8333, 0.1708], ["N", 0.0, 0.0, 0.1708], ["N", 0.1667, 0.3333, 0.1708], ["N", 0.3333, 0.6667, 0.1708], ["N", 0.3333, 0.1667, 0.1708], ["N", 0.5, 0.5, 0.1708], ["N", 0.6667, 0.8333, 0.1708], ["N", 0.5, 0.0, 0.1708], ["N", 0.6667, 0.3333, 0.1708], ["N", 0.8333, 0.6667, 0.1708], ["N", 0.8333, 0.1667, 0.1708], ["Ga", 0.0, 0.5, 0.2104], ["Ga", 0.1667, 0.8333, 0.2104], ["Ga", 0.0, 0.0, 0.2104], ["Ga", 0.1667, 0.3333, 0.2104], ["Ga", 0.3333, 0.6667, 0.2104], ["Ga", 0.3333, 0.1667, 0.2104], ["Ga", 0.5, 0.5, 0.2104], ["Ga", 0.6667, 0.8333, 0.2104], ["Ga", 0.5, 0.0, 0.2104], ["Ga", 0.6667, 0.3333, 0.2104], ["Ga", 0.8333, 0.6667, 0.2104], ["Ga", 0.8333, 0.1667, 0.2104], ["N", 0.1667, 0.6667, 0.2234], ["N", 0.3333, 1.0, 0.2234], ["N", 0.1667, 0.1667, 0.2234], ["N", 0.3333, 0.5, 0.2234], ["N", 0.5, 0.8333, 0.2234], ["N", 0.5, 0.3333, 0.2234], ["N", 0.6667, 0.6667, 0.2234], ["N", 0.8333, 1.0, 0.2234], ["N", 0.6667, 0.1667, 0.2234], ["N", 0.8333, 0.5, 0.2234], ["N", 0.0, 0.8333, 0.2234], ["N", 1.0, 0.3333, 0.2234], ["H", 0.3333, 1.0, 0.2441], ["H", 0.1667, 0.1667, 0.2441], ["H", 0.3333, 0.5, 0.2441], ["H", 0.5, 0.8333, 0.2441], ["H", 0.6667, 0.6667, 0.2441], ["H", 0.6667, 0.1667, 0.2441], ["H", 0.8333, 0.5, 0.2441], ["H", 0.0, 0.8333, 0.2441], ["H", 1.0, 0.3333, 0.2441], ["La", 0.0126, 0.2516, 0.6984], ["Lu", 0.6786, 0.9949, 0.6286], ["O", 0.0249, 0.7289, 0.8195], ["La", 0.1749, 0.477, 0.7613], ["O", 0.0699, 0.7837, 0.7225], ["La", 0.6509, 0.991, 0.6934], ["O", 0.9041, 0.0198, 0.9147], ["O", 0.1917, 0.8569, 0.9606], ["O", 0.4446, 0.4695, 0.7229], ["La", 0.365, 0.013, 0.634], ["O", 0.4815, 0.219, 0.7212], ["O", 0.1063, 0.2297, 0.8683], ["Lu", 0.1697, 0.6849, 0.9388], ["O", 0.0013, 0.4959, 0.8674], ["O", 0.4642, 0.5022, 0.664], ["O", 0.8217, 0.1825, 0.6063], ["O", 0.9169, 0.0084, 0.8173], ["O", 0.9668, 0.6715, 0.917], ["O", 0.6337, 0.1127, 0.7709], ["O", 0.6329, 0.6745, 0.8246], ["O", 0.6659, 0.8156, 0.9618], ["La", 0.1918, 0.5653, 0.6294], ["O", 0.1837, 0.8196, 0.6066], ["O", 0.5768, 0.2965, 0.9066], ["La", 0.3969, 0.6189, 0.6949], ["O", 0.3265, 0.2689, 0.9678], ["Lu", 0.4324, 0.6795, 0.8068], ["O", 0.7494, 0.5269, 0.7215], ["O", 0.8152, 0.5227, 0.6611], ["O", 0.3347, 0.1708, 0.6077], ["La", 0.4544, 0.8959, 0.7532], ["La", 0.6949, 0.2619, 0.8671], ["La", 0.5813, 0.409, 0.6906], ["O", 0.0856, 0.2395, 0.7721], ["La", 0.3184, 0.2016, 0.8738], ["O", 0.2342, 0.1135, 0.9159], ["La", 0.3329, 0.9975, 0.8171], ["O", 0.3936, 0.6428, 0.6025], ["O", 0.8406, 0.3175, 0.7009], ["La", 0.0669, 0.7428, 0.7684], ["O", 0.5108, 0.987, 0.6039], ["La", 0.2525, 0.9909, 0.7058], ["O", 0.3249, 0.6502, 0.9616], ["La", 0.1352, 0.2501, 0.8175], ["O", 0.8319, 0.2282, 0.8328], ["O", 0.4965, 0.1974, 0.8428], ["La", 0.9611, 0.0149, 0.7537], ["O", 0.2762, 0.4312, 0.9177], ["La", 0.9724, 0.7222, 0.6313], ["O", 0.7406, 0.4805, 0.8444], ["La", 0.9828, 0.5763, 0.698], ["O", 0.6933, 0.8492, 0.6036], ["La", 0.2105, 0.493, 0.8751], ["O", 0.6388, 0.6684, 0.9138], ["O", 0.8495, 0.1, 0.6617], ["O", 0.1848, 0.4879, 0.8236], ["O", 0.5924, 0.8135, 0.7788], ["La", 0.6247, 0.6376, 0.7528], ["La", 0.7985, 0.453, 0.9364], ["La", 0.7277, 0.3273, 0.7471], ["La", 0.4653, 0.5632, 0.9433], ["O", 0.0064, 0.9763, 0.6075], ["O", 0.2116, 0.051, 0.6617], ["La", 0.4208, 0.1423, 0.9411], ["La", 0.3537, 0.2672, 0.7539], ["O", 0.5978, 0.4022, 0.772], ["Lu", 0.8622, 0.793, 0.8187], ["O", 0.9839, 0.5131, 0.6078], ["O", 0.514, 0.0086, 0.9608], ["O", 0.1521, 0.1201, 0.7259], ["La", 0.6933, 0.0085, 0.9343], ["O", 0.3078, 0.2039, 0.805], ["O", 0.4753, 0.8891, 0.8218], ["O", 0.276, 0.9617, 0.7676], ["O", 0.8621, 0.1818, 0.9608], ["O", 0.4003, 0.4992, 0.7821], ["O", 0.127, 0.695, 0.66], ["O", 0.8689, 0.808, 0.8647], ["La", 0.8311, 0.3166, 0.6462], ["O", 0.6255, 0.3131, 0.9651], ["La", 0.8828, 0.0421, 0.8689], ["O", 0.4133, 0.9077, 0.7073], ["La", 0.7005, 0.0263, 0.8057], ["O", 0.1739, 0.3511, 0.6053], ["O", 0.2137, 0.9756, 0.8566], ["La", 0.8821, 0.8157, 0.9348], ["O", 0.7837, 0.6198, 0.964], ["O", 0.2334, 0.6994, 0.8977], ["O", 0.4094, 0.4382, 0.8564], ["O", 0.5662, 0.7702, 0.7219], ["La", 0.5761, 0.6436, 0.6277], ["La", 0.5313, 0.4067, 0.8155], ["O", 0.873, 0.7851, 0.7744], ["La", 0.122, 0.1652, 0.6333], ["O", 0.1587, 0.498, 0.7153], ["La", 0.6488, 0.6018, 0.8702], ["O", 0.9622, 0.4845, 0.7701], ["O", 0.0725, 0.3816, 0.658], ["O", 0.0028, 0.5107, 0.9612], ["O", 0.6011, 0.1187, 0.6543], ["O", 0.5675, 0.8106, 0.6578], ["O", 0.2847, 0.7004, 0.7772], ["La", 0.0685, 0.7461, 0.8727], ["O", 0.8435, 0.0668, 0.7242], ["La", 0.1074, 0.2002, 0.9359], ["La", 0.9564, 0.4764, 0.8217], ["O", 0.0156, 0.0041, 0.9644], ["O", 0.7687, 0.6232, 0.6046], ["O", 0.7144, 0.0851, 0.8898]]}, "definitions": "The barrier for holes is the channel's valence edge less the insulator's, and that for electrons is the insulator's conduction edge less the channel's. By our own rule, the glass's valence edge passes over one filled level for every 20 anions, which in oxides usually puts it 0.2 to 0.7 eV under the highest, and with nitrogen can put it further. Its conduction edge passes over up to as many empty levels that are spread over fewer than ten atoms.", "run_times": ["r²SCAN and HSE06 on the channel's crystal (4 atoms): 11 s on 16 vCPUs (Intel Xeon).", "melt, quench and vibrations of the glass with PET-MAD, 6 runs (95 atoms): 823 to 1,118 s each on 4 vCPUs (AMD EPYC, Intel Xeon).", "r²SCAN relaxation of the glass in the DFT code, 6 runs (95 atoms): 360 to 1,036 s each on 16 vCPUs (Intel Xeon).", "levels of the glass in the DFT code, once with HSE06 and twice with dielectric-dependent PBE0, 6 runs (95 atoms): 427 to 945 s each on 16 vCPUs (Intel Xeon).", "melt and quench of the insulator on the channel with PET-MAD, 10 runs (277 atoms): 819 to 1,405 s each on 16 vCPUs (AMD EPYC, Intel Xeon).", "r²SCAN relaxation of the stack in the DFT code, 10 runs (367 atoms): 796 to 1,752 s each on 16 vCPUs (Intel Xeon)."]}